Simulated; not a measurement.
{"formula": "ScCu5Zn2", "space_group": "P4/mmm", "property": "barrier to an atom's migration", "of": {"atom": "Cu", "mechanism": "interstitial", "path": "the easiest"}, "method": {"name": "a search for hops in the learned potential PET-MAD, which gave no path to be calculated in r²SCAN", "program": "UPET 0.3.1 and ASE 3.30", "known_error": "For self-interstitials in our tests, plain r²SCAN was within 0.06 eV of the measured barrier in four pure metals, and 0.8 eV above it in platinum."}, "notes": ["Within one search, any second potential only recalculates the energies, with no atom moved, and its figures aren't given here."], "structure": {"cell": {"a": 4.23, "c": 5.935}, "sites": [["Sc", "1a", 0, 0, 0], ["Cu", "1d", 0.5, 0.5, 0.5], ["Cu", "4i", 0, 0.5, 0.274], ["Zn", "1b", 0, 0, 0.5], ["Zn", "1c", 0.5, 0.5, 0]], "relaxed_in": "r²SCAN", "starting_structure": "a calculated one from the Open Quantum Materials Database"}, "values": {"barrier_eV": null}, "ground_state": {"method": "r²SCAN", "program": "dft", "energy_above_hull_meV_per_atom": 105, "magnetic_order": "none"}, "notes_on_the_results": {"notes": ["No barrier is given, since the perfect crystal is unstable in the learned potential PET-MAD: relaxed from small random shifts, its atoms end up to 0.5 Å from their sites, and its energy falls by 11 meV per atom, which is too far for the search to follow hops between those sites. That rests on structures that the potential relaxed and DFT didn't."]}, "run_times": {"this_property": ["The learned potential PET-MAD, relaxations and nudged elastic bands for an interstitial's hops, unfinished (65 atoms): 32 s on 16 vCPUs (AMD EPYC)."]}}